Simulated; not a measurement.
{"formula": "KNaPt(CN)4·3H2O", "space_group": "Cc", "property": "effective masses", "method": {"name": "r²SCAN+rVV10 without spin–orbit coupling or phonons, as the bare bands' conductivity masses, averaged over each edge's carriers at 300 K", "program": "The DFT code and BoltzTraP2 26.3.1", "known_error": "In our tests against HSE06 with spin–orbit coupling, r²SCAN's mean masses were 8% off for the electrons of 12 semiconductors and 13% off for the holes of nine, which were mostly too light."}, "notes": ["A carrier's mass is the harmonic mean over directions.", "The distance to the next band is the least at one k-point, among the states within 0.1 eV of the edge.", "Spin–orbit coupling on its heavy atoms can change the masses markedly.", "Values are capped at 50 mₑ. A heavier mass is only rough, and the interpolation's noise can make it far too light.", "Coordinates of k are in the reciprocal axes of the conventional cell.", "The remaining notes are on the crystal's structure and ground state.", "In our tests on compounds of Rh, Ir, Pd, Pt or Au with oxygen or a halogen, the gap in r²SCAN+rVV10 was typically 30 to 50% narrower than HSE06's, which may itself be too wide.", "With spin–orbit coupling a gap in r²SCAN+rVV10 is usually too narrow, so it needn't be nearer the real one than the gap without."], "caution": "Some of these results are doubtful; see the notes after them.", "values": {"electron_mass_mₑ": 0.4, "electron_masses_by_direction_mₑ": {"along c": 0.14, "along b": 13, "normal to the bc plane": 18}, "electron_density_of_states_mass_mₑ": 1.9, "effective_density_of_conduction_states_at_300_K_per_cm3": 6.6e+19, "conduction_bottom_at": "zone-boundary point k = (0, 1, 0)", "distance_to_the_next_conduction_band_eV": 2.7, "hole_mass_mₑ": 0.36, "hole_masses_by_direction_mₑ": {"along c": 0.12, "along b": "over 50", "normal to the bc plane": "over 50"}, "hole_density_of_states_mass_mₑ": 3.7, "effective_density_of_valence_states_at_300_K_per_cm3": 1.8e+20, "valence_top_at": "Γ", "distance_to_the_next_valence_band_eV": 2.07}, "structure": {"cell": {"a": 12.729, "b": 13.58, "c": 6.257, "beta": 113.92}, "sites": [["K", "4a", 0.0077, 0.2441, -0.0006], ["Na", "4a", 0.2371, 0.4073, 0.4663], ["Pt", "4a", 0.2763, 0.0032, 0.4937], ["C", "4a", 0.114, 0.0399, 0.8462], ["C", "4a", 0.2293, 0.1433, 0.4548], ["C", "4a", 0.3261, 0.1359, 0.0238], ["C", "4a", 0.4388, 0.0453, 0.6524], ["O", "4a", 0.1278, 0.3319, 0.7497], ["O", "4a", 0.2782, 0.4348, 0.1378], ["O", "4a", 0.412, 0.3548, 0.7601], ["N", "4a", 0.0188, 0.0661, 0.7641], ["N", "4a", 0.0335, 0.4291, 0.2503], ["N", "4a", 0.2047, 0.2263, 0.4321], ["N", "4a", 0.3569, 0.2171, 0.0351], ["H", "4a", 0.0677, 0.3678, 0.6269], ["H", "4a", 0.1509, 0.2806, 0.6688], ["H", "4a", 0.235, 0.3915, 0.0067], ["H", "4a", 0.3591, 0.4268, 0.1667], ["H", "4a", 0.3964, 0.3082, 0.8634], ["H", "4a", 0.4608, 0.4042, 0.8647]], "relaxed_in": "r²SCAN+rVV10", "starting_structure": "a measured one from the Crystallography Open Database"}, "ground_state": {"method": "r²SCAN+rVV10", "program": "dft", "energy_above_hull_meV_per_atom": 133, "magnetic_order": "none"}, "notes_on_the_results": {"notes": ["The valence band comes within 0.02 eV of its top at the zone-boundary point k = (0, 1, 0) too.", "Holes, whose edge lies at Γ: 0.12 mₑ along c, 1900 along b and 2500 normal to the bc plane, with a harmonic mean of 0.36. Their band comes within 0.02 eV of that edge at the zone-boundary point k = (0, 1, 0), where the gap counts as direct. Their density-of-states mass, with all bands and valleys, is 3.71 mₑ. At the edge's own wavevector, the next band lies 2.19 eV lower. Among the states within 0.1 eV of the edge, that vertical distance falls to about 2.07 eV.", "With spin–orbit coupling the valence top is at a point near k = (0.17, 0, 0), so the holes' masses may differ from these.", "The remaining notes are on the crystal's structure and ground state.", "Its volume ends 6% smaller than in the measured structure from which it began."]}, "run_times": {"this_property": ["r²SCAN+rVV10 single point with band energies, 6 runs (40 atoms, 24 k-points): from 25 s (bands at 39 k-points) to 97 s (bands at 320 k-points) on 16 vCPUs (AMD EPYC), summing to 6.5 min.", "BoltzTraP2, band interpolation and Boltzmann transport (40 atoms, 2 bands, 663 irreducible k-points): 23 s on 4 vCPUs (AMD EPYC).", "Together these used 1.8 vCPU-hours."]}}